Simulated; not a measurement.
{"formula": "Ca2YPaSb4", "space_group": "P2/m", "property": "refractive index and optical absorption", "method": {"name": "r²SCAN with spin–orbit coupling, by independent particles, with the shift that would give HSE06's gap without the coupling, and without excitons, local fields or phonons", "program": "dft", "known_error": "In our tests it missed 15 measured gaps of compounds of Tl, Pb or Bi by 0.4 eV on average, mostly too low, and eight refractive indices were 4% too high."}, "notes": ["Each transition is smeared by 0.1 eV, which limits how well an onset is placed.", "r²SCAN misplaces the f levels of Pa, so the transitions from or to them are unreliable.", "The remaining notes are on the crystal's structure and ground state.", "Few compounds of Pa have been made, so a missing competing phase is likelier than usual.", "The ground state's two gaps alone don't show whether spin–orbit coupling has inverted the bands.", "With spin–orbit coupling a gap in r²SCAN+rVV10 is usually too narrow, unless the bands are inverted, so it needn't be nearer the real one than the gap without."], "caution": "The crystal's structure or ground state is in some doubt; see the notes after the results.", "structure": {"cell": {"a": 7.629, "b": 4.454, "c": 7.7, "beta": 109.33}, "sites": [["Ca", "1a", 0, 0, 0], ["Ca", "1e", 0.5, 0.5, 0], ["Y", "1f", 0, 0.5, 0.5], ["Pa", "1g", 0.5, 0, 0.5], ["Sb", "2m", 0.2516, 0, 0.7367], ["Sb", "2n", 0.2594, 0.5, 0.2645]], "relaxed_in": "r²SCAN+rVV10", "starting_structure": "a calculated one from the Alexandria database"}, "values": {"refractive_index_at_long_wavelengths": 4.12, "electronic_permittivity": 16.9, "refractive_index_at_589_nm": 3.26, "refractive_index_at_589_nm_by_polarisation": {"nearly perpendicular to the bc plane": 3.19, "along b": 3.42, "at 8° from c": 3.19}, "birefringence_at_long_wavelengths": 0.353, "birefringence_at_589_nm": 0.231, "abbe_number": null, "onset_of_direct_absorption_at_1_per_μm_eV": 0.58, "onset_above_band_gap_eV": 0.31, "onset_of_direct_absorption_at_10_per_μm_eV": 1.08, "direct_absorption_at_589_nm_per_μm": 44, "efficiency_of_an_ideal_solar_cell_0.5_μm_thick_by_direct_absorption_percent": 3.7}, "ground_state": {"method": "r²SCAN+rVV10", "program": "dft", "energy_above_hull_meV_per_atom": 7, "magnetic_order": "none"}, "notes_on_the_results": {"notes": ["Every transition is moved down by 0.01 eV, which without the coupling would make the least direct gap 0.41 eV, as in HSE06. The coupling narrows r²SCAN's least direct gap by 0.13 eV, to 0.28 eV, which the shift makes 0.28 eV. It narrows r²SCAN's band gap by 0.13 eV, and the same change turns the 0.41 eV in HSE06 into 0.28 eV.", "Direct absorption that is under 1 per μm, but can still matter in a thick piece, begins at the least direct gap of 0.28 eV.", "Some polarisation reaches 1 per μm at 0.43 eV, and at 0.73 eV all of them do, a spread of 0.30 eV. The first polarisation lies at 53° from a and the last at 14° from c, 71° apart.", "Up to 7 eV, the mean ε₂, smoothed by 0.1 eV, has peaks of 16 at 1.4 eV and 11 at 4.8 eV.", "Light of 589 nm lies above the direct gap, so the index there is the real part of a complex one, which we haven't tested and which can change fast with the wavelength. The mean index doesn't rise from 656 nm to 486, where it is 3.58 and 2.83, so it has no Abbe number.", "Sunlight (AM1.5G) offers 69.0 mA/cm² above the band gap of 0.28 eV, of which a film 500 nm thick on a mirror, with no reflection at its front, absorbs 63.5. With only the radiative loss of a perfect absorber with that gap, a film's efficiency would be 3.7%.", "Without the coupling, by the same functional and shift, absorption would reach 1 per μm at 0.64 eV, which is 0.23 eV above its band gap of 0.41 eV; the spread between polarisations would be 0.39 eV; at 589 nm the absorption would be 46 per μm and the index 3.33; a film's efficiency would be 8.9%.", "The remaining notes are on the crystal's structure and ground state.", "In r²SCAN+rVV10, a gap as narrow as this crystal's is often half the real one, or less."]}, "run_times": {"this_property": ["r²SCAN single point, 2 runs (8 atoms): 6 s (36 k-points) and 19 s (144 k-points) on 4 vCPUs.", "r²SCAN single point with band energies (8 atoms, 96 k-points, bands at 134 k-points): 14 s on 16 vCPUs (Intel Xeon).", "r²SCAN single point with band energies (8 atoms, 96 k-points, bands at 5 k-points): 10 s on 4 vCPUs (AMD EPYC).", "HSE06 single point with band energies (8 atoms, 54 k-points, bands at 6 k-points): 2.4 min on 16 vCPUs (Intel Xeon).", "r²SCAN+SOC single point with band energies (8 atoms, 54 k-points, with a search for the band edges over many further k-points): 19 s on 16 vCPUs (Intel Xeon).", "r²SCAN+SOC ground state and band symmetries (8 atoms, 96 k-points): 55 s on 16 vCPUs (Intel Xeon).", "r²SCAN+SOC single point with independent-particle optics (8 atoms, 180 k-points, 1,440-point k-mesh for the optics, 142 empty bands): 18 min on 32 vCPUs (Intel Xeon).", "r²SCAN single point with independent-particle optics (8 atoms, 180 k-points, 1,440-point k-mesh for the optics, 123 bands): 40 s on 16 vCPUs (Intel Xeon).", "r²SCAN single point with independent-particle optics (8 atoms, 140 k-points, 70-point k-mesh for the optics, 123 bands, k·p interpolation between the k-points): 61 s on 4 vCPUs (Intel Xeon).", "Together these used 11 vCPU-hours."]}}